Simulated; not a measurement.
{"material": "amorphous SiO₂/largely crystalline HfO₂ with an oxide layer of 50% Sr and 50% Ta", "family": "dipole layers between amorphous silica and largely crystalline hafnia", "design": {"dopant": "Ta", "codopant": "Sr", "share": 50}, "added_cations_1e14_per_cm2": {"Sr": 3.63, "Ta": 3.63}, "method": "Learned potentials made this structure. NEP89 quenched the two films, and PET-MAD relaxed them, and then, with every mass set to 25 u, melted the middle of the stack at 5000 K, held it at 3200 K for 4.5 ps, cooled it to 1400 K in 9 ps and then to 100 K, and relaxed it. r²SCAN at 500 eV (PAW, Γ point, dipole correction) then relaxed it for up to 12 steps, towards 0.12 eV/Å. Atoms tagged 0 stayed where the potentials put them, and those tagged 2 moved as one body. The undoped stacks' and crystalline oxides' values were calculated beforehand in the DFT code, with the same PAW files. A threshold shift is the vacuum step of a blank, which is the same stack with a layer of HfO₂, less this stack's.", "check_against_measurements": "This method missed its check: for six elements, differences between mean shifts were 0.32 V off, where 0.25 was allowed and predicting no change gives 0.44. That supports a large change's direction, and not its size. The other quantities are unchecked. Measured with Sr alone, in other stacks: the most negative of five caps of unknown dose (Kirsch et al., Applied Physics Letters, 2008), whose shifts were 0.25 to 0.6 V in size (Sivasubramani et al., VLSI Symposium 2007).", "limits": "There is no silicon channel, gate metal or fixed charge, and the layer was put at the interface by hand. The potentials have no explicit long-range electrostatics. PET-MAD's energies favour large dipoles more than r²SCAN's do, so it probably exaggerates differences between layers. The slab's free faces can set its gap. The melt's height is fixed by an assumed volume for each oxide, which the added thickness mostly repeats.", "note": "This is one small glass. Its step scatters from glass to glass by 0.6 to 1.2 V, depending on the layer, so only the mean of many is a prediction. A state's shares are as the DFT code divides it among the atoms, and another division would give other shares.", "zero_of_the_shifts": "The blank only adds HfO₂ to HfO₂, which should shift nothing, yet its vacuum step lies 0.26 ± 0.05 V from that of the stack with no layer, for an unknown cause. So the zero of these shifts is unsure by about that much, and those from the blank were mostly more negative than the measured ones.", "threshold_shift_of_all_cells_V": {"mean": -0.627, "standard_error": 0.074, "cells": 128, "mean_from_the_stack_with_no_layer": -0.362}, "r2SCAN": {"vacuum_step_hafnia_less_silica_eV": -0.018, "slab_gap_eV": 3.506, "highest_filled_state_shares": {"O": 0.94, "Si": 0.0, "Hf": 0.05, "Sr": 0.0, "Ta": 0.0}, "lowest_empty_state_shares": {"O": 0.64, "Si": 0.3, "Hf": 0.01, "Sr": 0.02, "Ta": 0.03}, "threshold_shift_V": -1.248, "largest_force_left_eV_per_angstrom": 0.11, "dopants": {"Sr": {"effective_coordination_number": 5.85, "oxygen_bond_angstrom": 2.567, "share_of_its_oxygens_on_Si": 0.52, "share_of_its_oxygens_on_Hf": 0.57}, "Ta": {"effective_coordination_number": 4.82, "oxygen_bond_angstrom": 1.927, "share_of_its_oxygens_on_Si": 0.32, "share_of_its_oxygens_on_Hf": 0.68}}, "Si_O_Si_bridges": 41, "oxygens_on_one_Si": 13, "O_O_bonds": 0}, "structure_from_the_learned_potentials": {"cell_angstrom": [10.5, 10.5, 29.0], "elements": "O O Si O O O O O O Si Si O Si Si Si O O O Si O O O Si O O O Si Si O O Si O O O Si O Si O O Si O O O O O Si O Si O Si Si O O Si Si Si O O O O O Si O O O O Si Si O O O O Hf O O Hf Hf O O Hf O O O Hf O O O O O O O O O Hf O O O Hf Hf O O Hf O Hf O O Hf O Hf O Hf O O O Hf O Hf Hf O O O O O Hf Hf O Hf Hf Hf Hf O O O O O O Hf O O O O Hf O O Sr Sr O O Ta O O O O Sr O Ta O O O O O Sr Ta O O Ta", "tags": "0111101110000010111110111110000101101110001000100110001101101110110101012112212111112221121122221122211112222121211112222211211211111122112222221111111111111111111111", "positions_angstrom": [[4.499, 5.243, 7.845], [1.975, 2.832, 9.583], [4.45, 9.944, 15.645], [8.202, 1.897, 10.914], [8.826, 7.056, 10.347], [5.368, 9.921, 7.675], [8.028, 4.807, 14.879], [0.053, 0.964, 13.606], [0.778, 6.994, 9.197], [0.792, 3.009, 8.496], [7.914, 2.068, 6.222], [8.447, 5.785, 8.355], [2.76, 0.124, 5.481], [0.438, 2.083, 5.711], [7.863, 5.778, 9.913], [2.792, 8.955, 5.068], [6.244, 5.903, 9.845], [8.398, 4.541, 10.769], [9.738, 7.525, 9.039], [10.108, 6.489, 15.246], [9.154, 9.575, 12.517], [0.823, 3.657, 5.326], [2.713, 9.4, 11.042], [6.008, 1.154, 9.66], [6.518, 8.763, 12.927], [10.398, 3.117, 11.797], [2.104, 6.718, 10.102], [3.788, 9.513, 7.869], [1.086, 4.467, 7.777], [6.609, 2.054, 5.216], [2.963, 7.455, 5.899], [3.655, 6.726, 9.674], [4.731, 3.863, 5.591], [5.94, 3.114, 11.647], [4.716, 5.517, 9.403], [4.02, 1.155, 5.063], [2.638, 3.833, 10.66], [2.27, 4.085, 16.388], [4.046, 9.566, 11.968], [8.201, 5.135, 6.898], [9.337, 1.757, 5.468], [6.716, 5.608, 6.329], [1.793, 5.272, 10.824], [8.079, 3.522, 6.926], [2.84, 0.066, 7.1], [6.01, 0.874, 8.091], [4.112, 4.256, 10.196], [5.057, 2.26, 5.749], [9.622, 5.495, 6.128], [9.223, 3.117, 10.714], [6.57, 1.82, 11.049], [3.342, 8.028, 7.376], [1.396, 0.926, 5.021], [5.08, 5.308, 6.316], [0.226, 9.993, 12.874], [8.512, 6.34, 14.873], [7.493, 1.018, 7.412], [0.694, 8.756, 13.797], [4.761, 4.773, 14.855], [1.676, 6.366, 5.916], [9.384, 8.641, 8.088], [5.413, 9.941, 12.768], [9.871, 3.034, 9.236], [4.261, 6.503, 5.518], [3.206, 9.605, 9.488], [8.493, 7.212, 13.478], [0.707, 5.04, 6.265], [8.057, 8.813, 13.496], [0.707, 1.94, 7.293], [1.82, 6.562, 16.816], [5.08, 1.998, 7.362], [6.25, 0.645, 12.145], [9.078, 4.599, 22.44], [5.206, 1.919, 19.38], [6.908, 10.333, 17.873], [3.827, 2.012, 23.546], [7.327, 2.013, 23.547], [2.479, 6.425, 14.407], [5.576, 5.961, 23.92], [1.448, 8.157, 15.625], [0.519, 4.046, 14.243], [9.0, 9.91, 20.192], [0.735, 7.543, 19.498], [0.094, 9.272, 18.815], [0.323, 8.736, 22.164], [9.08, 3.157, 23.97], [3.826, 8.735, 22.161], [5.675, 4.557, 20.288], [7.401, 6.91, 15.891], [3.831, 6.013, 21.962], [7.312, 4.829, 18.058], [5.48, 7.202, 20.247], [7.321, 8.734, 22.162], [9.071, 9.848, 22.447], [7.325, 6.015, 21.962], [9.072, 0.713, 23.92], [4.767, 3.77, 17.553], [0.483, 5.646, 19.782], [5.574, 9.851, 22.45], [7.331, 3.485, 22.154], [2.076, 3.154, 23.963], [0.647, 1.746, 20.079], [3.799, 9.092, 18.699], [6.35, 4.907, 16.207], [10.0, 5.471, 17.955], [0.327, 6.015, 21.96], [5.579, 4.601, 22.439], [5.576, 0.716, 23.926], [0.324, 7.258, 23.55], [8.993, 2.184, 20.165], [3.825, 7.259, 23.55], [1.895, 10.279, 20.306], [9.071, 8.403, 23.974], [1.014, 9.431, 17.004], [0.385, 4.859, 16.317], [3.62, 5.891, 18.854], [7.044, 5.95, 19.811], [0.325, 2.012, 23.544], [2.075, 5.959, 23.916], [3.829, 3.483, 22.152], [2.075, 0.712, 23.917], [0.323, 0.764, 21.961], [0.157, 0.831, 18.475], [7.522, 0.71, 19.789], [7.322, 7.259, 23.551], [6.69, 7.482, 18.265], [8.992, 3.548, 18.558], [2.075, 9.846, 22.445], [3.908, 3.93, 19.459], [5.725, 1.985, 17.428], [5.718, 10.152, 20.389], [8.959, 5.062, 20.256], [2.167, 4.656, 20.397], [4.828, 6.439, 16.753], [3.833, 0.764, 21.963], [2.075, 8.402, 23.973], [3.863, 0.332, 19.855], [0.434, 3.517, 19.152], [7.322, 0.765, 21.964], [0.327, 3.484, 22.15], [5.572, 8.406, 23.979], [2.079, 4.598, 22.439], [9.075, 5.961, 23.918], [5.578, 3.159, 23.965], [0.52, 6.291, 12.863], [4.774, 2.679, 13.646], [7.661, 2.067, 18.052], [6.451, 2.837, 15.721], [1.155, 2.598, 13.307], [8.082, 9.458, 15.008], [9.078, 8.651, 17.639], [1.403, 10.24, 11.68], [2.067, 7.875, 11.245], [1.848, 1.534, 16.842], [2.428, 1.964, 14.454], [3.331, 5.577, 15.846], [3.096, 9.169, 15.341], [5.55, 8.929, 16.17], [4.986, 0.073, 14.213], [4.289, 0.748, 16.633], [2.642, 3.157, 12.123], [8.555, 1.644, 15.408], [7.364, 8.733, 16.931], [9.91, 3.128, 16.675], [2.705, 2.091, 19.343], [4.642, 7.429, 18.619]]}, "structure_after_r2SCAN": {"cell_angstrom": [10.5, 10.5, 29.0], "elements": "O O Si O O O O O O Si Si O Si Si Si O O O Si O O O Si O O O Si Si O O Si O O O Si O Si O O Si O O O O O Si O Si O Si Si O O Si Si Si O O O O O Si O O O O Si Si O O O O Hf O O Hf Hf O O Hf O O O Hf O O O O O O O O O Hf O O O Hf Hf O O Hf O Hf O O Hf O Hf O Hf O O O Hf O Hf Hf O O O O O Hf Hf O Hf Hf Hf Hf O O O O O O Hf O O O O Hf O O Sr Sr O O Ta O O O O Sr O Ta O O O O O Sr Ta O O Ta", "tags": "0111101110000010111110111110000101101110001000100110001101101110110101012112212111112221121122221122211112222121211112222211211211111122112222221111111111111111111111", "positions_angstrom": [[4.499, 5.243, 7.845], [2.007, 2.798, 9.541], [4.65, 9.746, 15.632], [8.205, 1.872, 10.874], [8.814, 7.061, 10.339], [5.368, 9.921, 7.675], [8.251, 4.632, 14.873], [0.132, 0.828, 13.629], [0.775, 6.969, 9.208], [0.792, 3.009, 8.496], [7.914, 2.068, 6.222], [8.447, 5.785, 8.355], [2.76, 0.124, 5.481], [0.438, 2.083, 5.711], [7.884, 5.761, 9.919], [2.792, 8.955, 5.068], [6.263, 5.874, 9.84], [8.418, 4.517, 10.764], [9.745, 7.534, 9.057], [10.303, 6.339, 15.265], [9.338, 9.394, 12.491], [0.823, 3.657, 5.326], [2.816, 9.311, 11.059], [5.988, 1.159, 9.648], [6.71, 8.614, 12.867], [10.415, 3.024, 11.811], [2.112, 6.668, 10.084], [3.788, 9.513, 7.869], [1.086, 4.467, 7.777], [6.609, 2.054, 5.216], [2.963, 7.455, 5.899], [3.667, 6.695, 9.669], [4.731, 3.863, 5.591], [5.931, 2.996, 11.71], [4.736, 5.495, 9.407], [4.02, 1.155, 5.063], [2.684, 3.772, 10.638], [2.455, 3.886, 16.387], [4.191, 9.361, 11.933], [8.201, 5.135, 6.898], [9.337, 1.757, 5.468], [6.716, 5.608, 6.329], [1.826, 5.206, 10.78], [8.079, 3.522, 6.926], [2.84, 0.066, 7.1], [6.01, 0.874, 8.091], [4.157, 4.213, 10.18], [5.057, 2.26, 5.749], [9.622, 5.495, 6.128], [9.24, 3.085, 10.732], [6.588, 1.744, 11.056], [3.342, 8.028, 7.376], [1.396, 0.926, 5.021], [5.08, 5.308, 6.316], [0.371, 9.863, 12.915], [8.713, 6.17, 14.87], [7.493, 1.018, 7.412], [0.873, 8.645, 13.842], [4.954, 4.584, 14.884], [1.676, 6.366, 5.916], [9.425, 8.633, 8.07], [5.566, 9.758, 12.726], [9.885, 3.038, 9.246], [4.261, 6.503, 5.518], [3.246, 9.578, 9.492], [8.681, 7.038, 13.468], [0.707, 5.04, 6.265], [8.238, 8.637, 13.474], [0.707, 1.94, 7.293], [2.035, 6.388, 16.831], [5.08, 1.998, 7.362], [6.331, 0.491, 12.072], [9.3, 4.36, 22.437], [5.415, 1.701, 19.377], [7.126, 10.163, 17.841], [4.048, 1.773, 23.543], [7.548, 1.774, 23.545], [2.692, 6.236, 14.436], [5.798, 5.722, 23.918], [1.638, 7.988, 15.662], [0.694, 3.921, 14.23], [9.201, 9.678, 20.179], [0.954, 7.334, 19.492], [0.305, 9.074, 18.842], [0.544, 8.497, 22.161], [9.301, 2.918, 23.967], [4.048, 8.496, 22.158], [5.9, 4.337, 20.28], [7.599, 6.73, 15.885], [4.052, 5.774, 21.959], [7.524, 4.641, 18.05], [5.687, 6.981, 20.237], [7.543, 8.495, 22.16], [9.293, 9.609, 22.444], [7.546, 5.776, 21.959], [9.294, 0.474, 23.917], [4.972, 3.568, 17.554], [0.707, 5.435, 19.792], [5.796, 9.612, 22.447], [7.553, 3.246, 22.151], [2.297, 2.916, 23.96], [0.866, 1.548, 20.094], [4.018, 8.887, 18.679], [6.574, 4.714, 16.207], [10.214, 5.278, 17.962], [0.549, 5.777, 21.958], [5.801, 4.362, 22.436], [5.797, 0.477, 23.924], [0.545, 7.019, 23.547], [9.219, 1.97, 20.174], [4.047, 7.02, 23.547], [2.104, 10.056, 20.295], [9.292, 8.164, 23.972], [1.249, 9.261, 17.033], [0.575, 4.675, 16.322], [3.82, 5.672, 18.833], [7.258, 5.738, 19.82], [0.547, 1.773, 23.541], [2.296, 5.72, 23.914], [4.051, 3.244, 22.149], [2.297, 0.474, 23.914], [0.544, 0.525, 21.958], [0.361, 0.634, 18.493], [7.729, 0.502, 19.794], [7.543, 7.02, 23.548], [6.92, 7.298, 18.278], [9.208, 3.351, 18.576], [2.296, 9.608, 22.442], [4.125, 3.718, 19.466], [5.931, 1.785, 17.436], [5.937, 9.938, 20.377], [9.178, 4.843, 20.253], [2.39, 4.429, 20.397], [5.064, 6.255, 16.762], [4.054, 0.525, 21.96], [2.296, 8.163, 23.97], [4.075, 0.114, 19.86], [0.656, 3.315, 19.143], [7.544, 0.526, 21.961], [0.549, 3.246, 22.147], [5.794, 8.167, 23.976], [2.3, 4.36, 22.436], [9.297, 5.722, 23.916], [5.799, 2.92, 23.962], [0.745, 6.17, 12.931], [4.892, 2.476, 13.749], [7.864, 1.89, 18.07], [6.67, 2.637, 15.731], [1.245, 2.462, 13.28], [8.273, 9.268, 14.984], [9.305, 8.494, 17.61], [1.556, 10.181, 11.74], [2.102, 7.813, 11.237], [2.041, 1.363, 16.856], [2.524, 1.782, 14.39], [3.535, 5.389, 15.893], [3.297, 8.962, 15.352], [5.766, 8.751, 16.156], [5.146, -0.134, 14.177], [4.494, 0.574, 16.584], [2.694, 3.075, 12.084], [8.755, 1.359, 15.563], [7.574, 8.528, 16.938], [10.118, 2.941, 16.681], [2.917, 1.875, 19.338], [4.852, 7.218, 18.613]]}, "run_times": ["melt and quench of 2 cells with the learned potential PET-MAD, 64 runs (166 atoms): 3,141 to 6,192 s each on 4 vCPUs (AMD EPYC).", "r²SCAN relaxation, 128 runs (166 atoms): 117 to 1,399 s each on 16 vCPUs (AMD EPYC, Intel Xeon).", "HSE06 single point, 4 runs (166 atoms): 472 to 750 s each on 16 vCPUs (AMD EPYC, Intel Xeon)."]}